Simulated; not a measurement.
{"formula": "K10Se4S", "space_group": "I4/m", "property": "effective masses", "method": {"name": "r²SCAN+rVV10 without spin–orbit coupling or phonons, as the bare bands' conductivity masses, averaged over each edge's carriers at 300 K", "program": "The DFT code and BoltzTraP2 26.3.1", "known_error": "We have no test on bands as narrow as its holes', whose masses depend strongly on the functional, and whose real carriers often hop as small polarons, while in our tests the electrons' masses of 12 semiconductors were 8% off HSE06's."}, "notes": ["A carrier's mass is the harmonic mean over directions.", "The distance to the next band is the least at one k-point, among the states within 0.1 eV of the edge.", "Spin–orbit coupling splits a degenerate valence top, and can make the holes' density-of-states mass lighter.", "Coordinates of k are in the reciprocal axes of the conventional cell.", "The remaining notes are on the crystal's structure and ground state.", "The gap in r²SCAN+rVV10 is typically 20 to 30% too narrow, by our tests."], "caution": "Some of these results are doubtful; see the notes after them.", "structure": {"cell": {"a": 11.974, "c": 7.575}, "sites": [["K", "4d", 0, 0.5, 0.25], ["K", "16i", 0.0985, 0.1965, 0.2453], ["Se", "8h", 0.2012, 0.3997, 0], ["S", "2a", 0, 0, 0]], "relaxed_in": "r²SCAN+rVV10", "starting_structure": "a calculated one from the Alexandria database"}, "values": {"electron_mass_mₑ": 0.35, "electron_density_of_states_mass_mₑ": 0.34, "effective_density_of_conduction_states_at_300_K_per_cm3": 5e+18, "conduction_bottom_at": "Γ", "distance_to_the_next_conduction_band_eV": 1.1, "hole_mass_mₑ": 40, "hole_masses_by_direction_mₑ": {"in the ab plane": 42, "along c": 36}, "hole_density_of_states_mass_mₑ": 39, "effective_density_of_valence_states_at_300_K_per_cm3": 6.1e+21, "valence_top_at": "zone-boundary point k = (1, 0, 0)", "distance_to_the_next_valence_band_eV": 0.0}, "ground_state": {"method": "r²SCAN+rVV10", "program": "dft", "energy_above_hull_meV_per_atom": 1, "magnetic_order": "none"}, "notes_on_the_results": {"notes": ["Two bands meet at the valence top, to within 5 meV.", "HSE06 puts the valence top at zone-boundary point k = (0.5, 0.5, 0), so the holes' masses may differ from these.", "The interpolation failed our checks on a uniform k-mesh of 96 points, so these masses are from one of 256, with any finer points near the band edges.", "A check of the slopes at some points suggests that the interpolation makes the holes about 12% too heavy."]}, "run_times": {"this_property": ["r²SCAN+rVV10 single point with band energies, 12 runs (15 atoms, 3×3×3 k-mesh): from 10 s (bands at 18 k-points) to 1.9 min (bands at 765 k-points) on 16 vCPUs, summing to 8.2 min.", "r²SCAN+rVV10 single point with band energies, 2 runs (15 atoms, 3×3×3 k-mesh, bands at 1 k-point): 11 s each on 4 vCPUs (Intel Xeon).", "BoltzTraP2, band interpolation and Boltzmann transport (15 atoms, 14 bands, 444 irreducible k-points): 9 s on 4 vCPUs (Intel Xeon).", "BoltzTraP2, band interpolation and Boltzmann transport (15 atoms, 14 bands, 1,440 irreducible k-points): 38 s on 32 vCPUs (AMD EPYC).", "Together these used 2.6 vCPU-hours."]}}